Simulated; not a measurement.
{"formula": "SrPtSi3", "space_group": "I4mm", "property": "orbital make-up of the electronic states", "method": {"name": "r²SCAN, with Löwdin's projections of the states", "program": "our DFT code", "known_error": "In our tests on 61 crystals, our DFT code and VASP agreed within 0.05 eV on a centre and 1 point on a share nine times in ten, but another choice of orbitals often changes a share by 10 to 60% of itself, and typically moves a centre by 0.1 eV, or by 0.3 for an early metal's d and 0.7 for a metal's p."}, "notes": ["Our DFT code projects the states on free atoms' orbitals, made orthogonal by Löwdin's method, and our own script averages over energy, so counts and shares are approximate.", "A shell's centre is the mean energy of the middle 80% of its filled states, over all its element's atoms, and its marks are the means around their 10% and 90% points. Its count includes its share of the bonds, so a formally empty shell has one too.", "Energies are from the Fermi level, and states are counted down to −12 eV, or −17 for Si 3p. A shell may have gaps between its marks, so its centre is a mean and needn't be a level. Weight in a distant band can pull a mark far out, and the centre too.", "Densities of states are of both spins, and are converged to about 5%, except beside narrow peaks and in dips. Those at the Fermi level are averaged over about 0.1 eV, so beside a steep edge they take in its tail.", "The rest of the states lies in shells that aren't named, such as most elements' outer s, or in no orbital, as between the atoms. Most metals' empty p shells aren't projected on, so their neighbours' counts and shares take in part of that weight.", "The empty d shell of Sr is projected on for the shares, and not for the counts.", "The d shell of Sr is wide enough to take in part of the neighbours' states, so its weight at the Fermi level can be too high.", "These states are calculated without spin–orbit coupling, which would split Pt 5d."], "structure": {"cell": {"a": 4.32, "c": 9.909}, "sites": [["Sr", "2a", 0, 0, 0], ["Pt", "2a", 0, 0, 0.3554], ["Si", "2a", 0, 0, 0.6028], ["Si", "4b", 0, 0.5, 0.2428]], "relaxed_in": "r²SCAN", "starting_structure": "a calculated one, made by putting other elements into a structure from the Materials Project or the Crystallography Open Database and relaxing it with the learned potential PET-OMat"}, "values": {"filled_shells": {"Pt 5d": {"electrons_per_atom": 9.0, "centre_eV": -4.56, "lower_mark_eV": -6.4, "upper_mark_eV": -2.4}, "Si 3p": {"electrons_per_atom": 2.9, "centre_eV": -3.86, "lower_mark_eV": -8.4, "upper_mark_eV": -0.9}}, "states_at_the_fermi_level_per_eV_per_atom": 0.29, "mean_states_per_eV_per_atom_in_ranges_from_the_fermi_level": {"−1.5 to 0 eV": 0.38, "−0.3 to 0 eV": 0.29, "0 to 0.3 eV": 0.28, "0 to 1.5 eV": 0.23}, "shares_at_the_fermi_level_percent": {"Si 3p": 57, "Pt 5d": 13, "Sr 4d": 12, "the rest": 18}, "states_at_the_fermi_level_per_eV_per_atom_of_its_element": {"Sr 4d": 0.17, "Pt 5d": 0.19, "Si 3p": 0.28}}, "ground_state": {"method": "r²SCAN", "program": "our DFT code", "energy_above_hull_meV_per_atom": 0, "magnetic_order": "none"}, "notes_on_the_results": {"notes": ["Within 1.5 eV of the Fermi level the density of states, per eV and atom and averaged over about 0.1 eV, is highest (0.49) at −1.15 eV. Within 1.5 eV of the Fermi level it is lowest (0.18) at +1.15 eV."]}, "run_times": {"this_property": ["Our DFT code, r²SCAN single point with density of states, 2 runs (5 atoms, 9×9×9 k-mesh, 17×17×17 k-mesh for the density of states): 36 to 40 s each on 4 vCPUs (AMD EPYC).", "Of these, the runs added for the analysis of the shells (methods run: r²SCAN) used 2.4 vCPU-minutes.", "Of these, the runs added for the analysis of the Fermi level (methods run: r²SCAN) used 2.7 vCPU-minutes.", "A calculation may also rest on runs that weren't added for it."]}}